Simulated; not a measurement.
{"formula": "Sr2Zn2O2TeS", "space_group": "P3m1", "property": "relaxed structure and formation energy", "method": {"name": "r²SCAN", "program": "dft", "known_error": "On compounds other than oxides and halides in our tests, it missed measured formation enthalpies by 0.06 eV per atom and volumes by 1.6% on average. Its competing phases and elements may have used any of our builds. Put on one zero, their energies agreed within 0.13 meV per atom in nine of ten, but about one magnetic run in fifty ended in another state."}, "notes": ["A learned potential took the relaxation's first steps, and DFT finished it. No distortion of lower symmetry was looked for, except any that an order of spins or orbitals brings, so the crystal may be unstable against one.", "The values with spin–orbit coupling rest on a further run, with no atom moved. All the others leave it out.", "The hull is built from a list of measured and predicted phases of these elements, in the same method. Most of those were relaxed by a learned potential and then loosely by DFT, which in a few left the potential's cell as it was.", "A label such as Sr1 counts that element's sites, in the structure's order.", "Our list of phases has no other structure of this formula, so none was compared.", "The gap of an oxide of Zn, Cd, In or tetravalent Sn in r²SCAN is often half the real one.", "With spin–orbit coupling a gap in r²SCAN is usually too narrow, so it needn't be nearer the real one than the gap without."], "structure": {"cell": {"a": 4.063, "c": 11.906}, "sites": [["Sr", "1a", 0, 0, 0], ["Sr", "1b", "1/3", "2/3", 0.4688], ["Zn", "1c", "2/3", "1/3", 0.2556], ["Zn", "1c", "2/3", "1/3", 0.7865], ["O", "1c", "2/3", "1/3", 0.4139], ["O", "1c", "2/3", "1/3", 0.9453], ["Te", "1a", 0, 0, 0.6895], ["S", "1b", "1/3", "2/3", 0.1912]], "relaxed_in": "r²SCAN", "before_relaxation": {"source": "a calculated one from the Open Quantum Materials Database", "space_group": "P3m1", "cell": {"a": 4.063, "c": 12.019}, "sites": [["Sr", "1a", 0, 0, 0], ["Sr", "1b", "1/3", "2/3", 0.4685], ["Zn", "1c", "2/3", "1/3", 0.2547], ["Zn", "1c", "2/3", "1/3", 0.7857], ["O", "1c", "2/3", "1/3", 0.4138], ["O", "1c", "2/3", "1/3", 0.9452], ["Te", "1a", 0, 0, 0.6874], ["S", "1b", "1/3", "2/3", 0.1898]]}}, "values": {"formation_energy_eV_per_atom": -1.921, "energy_above_hull_meV_per_atom": 26, "cohesive_energy_eV_per_atom": 4.1, "band_gap_eV": 1.14, "gap_is_direct": true, "least_direct_gap_eV": 1.14, "density_g_per_cm3": 4.85, "volume_Å3_per_atom": 21.28, "magnetic_order": "none", "formation_energy_with_spin_orbit_eV_per_atom": -1.918, "band_gap_with_spin_orbit_eV": 0.86, "least_direct_gap_with_spin_orbit_eV": 0.86, "dimensions_of_bonding": 3, "is_polar": true, "nearest_neighbours_Å": {"Zn–O": 1.89, "Sr–O": 2.43, "Zn–S": 2.47, "Zn–Te": 2.62}, "neighbours": {"Sr1": "3 O at 2.43 Å and 3 S at 3.27 Å [SrO₃S₃ octahedron, angles 77 to 113°]", "Sr2": "3 O at 2.43 Å, 1 S at 3.30 Å, 3 Zn at 3.46 Å and 3 Te at 3.52 Å", "Zn1": "1 O at 1.89 Å and 3 S at 2.47 Å [ZnOS₃ tetrahedron]", "Zn2": "1 O at 1.89 Å and 3 Te at 2.62 Å [ZnOTe₃ tetrahedron, angles 102 to 116°]", "O1 and O2": "1 Zn at 1.89 Å and 3 Sr at 2.43 Å", "Te": "3 Zn at 2.62 Å and 3 Sr at 3.52 Å", "S": "3 Zn at 2.47 Å and 4 Sr (3 at 3.27 and 1 at 3.30 Å)"}, "lowest_mixture_of_other_formulas": [{"formula": "SrZnOS", "space_group": "P6_3mc", "share_of_atoms": 0.5, "formation_energy_eV_per_atom": -2.054, "structure_is_from": "OQMD"}, {"formula": "ZnO", "space_group": "P6_3mc", "share_of_atoms": 0.25, "formation_energy_eV_per_atom": -1.636, "structure_is_from": "the Materials Project"}, {"formula": "SrTe", "space_group": "Fm-3m", "share_of_atoms": 0.25, "formation_energy_eV_per_atom": -2.041, "structure_is_from": "the Materials Project"}], "energy_above_that_mixture_meV_per_atom": 26}, "notes_on_the_results": {"notes": ["Through its 3 O and 3 S, Sr1 shares edges with 6 Sr and 3 Zn, and corners with 3 Sr (Sr–S–Sr 134°) and 6 Zn. Through its 3 O, 3 Te and 1 S, Sr2 shares edges with 6 Sr and 6 Zn, and corners with 3 Sr and 3 Zn. Through its 1 O and 3 S, Zn1 shares edges with 6 Sr, and corners with 3 Sr and 6 Zn (Zn–S–Zn 111°). Through its 1 O and 3 Te, Zn2 shares edges with 3 Sr, and corners with 6 Sr and 6 Zn (Zn–Te–Zn 102°).", "The formation energy is relative to fcc Sr (ferromagnetic in r²SCAN, unlike the real metal; the moments lower that metal by about 8 meV per Sr atom), hcp Zn, O₂ molecules, trigonal Te and orthorhombic S₈.", "No moments survive from a start with parallel spins.", "The band gap is direct, at Γ."]}, "run_times": {"relaxation_and_ground_state": ["The learned potential PET-MAD, first guess at the structure, which DFT may not use (8 atoms): 15 s on 4 vCPUs (AMD EPYC).", "r²SCAN single point, 3 runs (8 atoms): from 8 s (50 k-points) to 14 s (72 k-points, spin-polarised) on 4 vCPUs (AMD EPYC), summing to 34 s.", "r²SCAN relaxation (8 atoms, 72 k-points, 6 steps): 17 s on 4 vCPUs (AMD EPYC).", "r²SCAN single point with band energies, 2 runs (8 atoms, 72 k-points): 9 s (bands at 4 k-points) and 14 s (bands at 57 k-points) on 4 vCPUs (AMD EPYC).", "r²SCAN+SOC single point with band energies (8 atoms, 50 k-points, bands at 6 k-points): 19 s on 4 vCPUs (AMD EPYC).", "r²SCAN+SOC single point with band energies (8 atoms, 50 k-points, with a search for the band edges over many further k-points): 9 s on 16 vCPUs (AMD EPYC).", "Together these used 9.6 vCPU-minutes."]}}